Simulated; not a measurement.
{"formula": "Ag2NiAlF7", "space_group": "Imma", "property": "lattice thermal conductivity", "of": {"temperature_K": 300}, "method": {"name": "harmonic phonons by finite displacements in r²SCAN+U", "program": "Our DFT code for the forces and phonopy 4.13 for the interpolation, with our own scripts for the force constants and sums", "known_error": "In our tests of r²SCAN, 11 of 136 crystals with a measured structure had an imaginary mode, and in 7 crystals whose lowest mode was at 20i to 73i cm⁻¹, VASP's lay within 9 cm⁻¹ of it."}, "notes": ["Wavevectors q are in the reciprocal axes of the conventional cell.", "The remaining notes are on the crystal's structure and ground state.", "In our tests on five chlorides and bromides, the gap in r²SCAN with a U was up to 1.5 eV too narrow. We have tested no fluoride, whose gap may be several eV too narrow.", "r²SCAN+U can choose the wrong magnetic order, or give one to a crystal that really has none."], "caution": "Some of these results are doubtful; see the notes after them.", "structure": {"cell": {"a": 7.191, "b": 10.039, "c": 7.599}, "sites": [["Ag", "4a", 0, 0, 0], ["Ag", "4c", 0.25, 0.25, 0.25], ["Ni", "4d", 0.25, 0.25, 0.75], ["Al", "4b", 0, 0, 0.5], ["F", "4e", 0, 0.25, 0.8633], ["F", "8h", 0, 0.0877, 0.2902], ["F", "16j", 0.1807, 0.111, 0.5733]], "relaxed_in": "r²SCAN+U (U = 2.4 eV on Ni)", "starting_structure": "a calculated one from the Materials Project"}, "values": {"conductivity_W_per_m_K": null}, "ground_state": {"method": "r²SCAN+U", "program": "our DFT code", "energy_above_hull_meV_per_atom": 1, "magnetic_order": "antiferromagnetic"}, "notes_on_the_results": {"notes": ["No conductivity was calculated, since the Boltzmann equation needs every phonon to be real.", "There are imaginary modes at 4 of the 5 wavevectors that were calculated. The lowest calculated mode is 22i cm⁻¹ at q = (1/2, 0, 1/2). It has 50% of its kinetic energy on F and 49% on Ag. F moves furthest. So the crystal would probably distort at 0 K, unless zero-point motion prevents it. Heat can make such a structure stable, which harmonic phonons can't show."]}, "run_times": {"this_property": ["Our DFT code, r²SCAN+U single point, 93 runs (spin-polarised): from 24 s (22 atoms, 128 k-points) to 2.1 min (44 atoms, 64 k-points) on 16 vCPUs (AMD EPYC), summing to 2.1 h.", "Our DFT code, PBEsol+U single point (22 atoms, 45 k-points, spin-polarised): 20 s on 4 vCPUs (AMD EPYC).", "Our DFT code, PBEsol+U single point (22 atoms, 144 k-points, spin-polarised): 18 s on 16 vCPUs (AMD EPYC).", "Our DFT code, PBEsol+U relaxation (22 atoms, 45 k-points, spin-polarised, 5 steps): 15 s on 16 vCPUs (AMD EPYC).", "Our DFT code, PBEsol+U single point with band energies, 2 runs (22 atoms, 144 k-points, spin-polarised): 18 s (bands at 15 k-points) and 27 s (bands at 78 k-points) on 16 vCPUs (AMD EPYC).", "Our DFT code, PBEsol+U DFPT permittivity and Born charges with their ground state (22 atoms, 72 k-points, further k-points of its own for the field's response, spin-polarised): 2.4 min on 16 vCPUs (AMD EPYC).", "phonopy, phonon spectrum and thermal properties from given force constants (22 atoms): 8 s on 4 vCPUs (AMD EPYC).", "phonopy, phonon density of states from given force constants (22 atoms): 4 s on 4 vCPUs (AMD EPYC).", "Together these used 35 vCPU-hours."]}}